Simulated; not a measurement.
{"property": "capture of carriers at a defect's level", "host": "monoclinic HfO₂", "formula": "HfO2", "space_group": "P2_1/c", "defect": "Ba on a site of Hf next to Sc on a site of Hf", "symbol": "Ba_Hf–Sc_Hf", "level": "(0/-1)", "series": ["Capture at the levels of Ba_Hf–Sc_Hf in monoclinic HfO₂", "Capture at the (0/-1) level of Ba_Hf in monoclinic HfO₂, alone and with a neighbouring defect", "Capture at the (0/-1) level of Sc_Hf in monoclinic HfO₂, alone and with a neighbouring defect"], "method": "Every value is calculated by DFT, and not measured, in our plane-wave PAW DFT code. Each is under its method's name: the screened hybrid HSE06; DD-r²SCAN, which is r²SCAN with a share of 1/ε∞ = 0.22 of unscreened exact exchange; the middle-range hybrid HISS; or plain r²SCAN, whose gap is too narrow. The cell has 144 sites, on r²SCAN's lattice, with one mean-value k-point and smooth cutoffs centred on 510 eV (HSE06 and HISS) and 540 eV (DD-r²SCAN and r²SCAN). Each charge's start came from a search of many sites, shapes and spins in r²SCAN and HSE06, on an earlier build. HSE06 relaxed those starts. To find two states that a downhill path joins, one charge's structure is then given the other charge and relaxed. Each method relaxed both states at those spins, and followed each along the line through the minima, with closed shells kept unpolarised. Lower electronic states were searched for at both minima's structures, and not at the other points. The points take a looser SCF tolerance than the default, which moved a test's energy by under 0.2 meV. Where the carrier leaves its orbital on the defect, the difference of the two curves is extended as a straight line. Levels have Kumagai and Oba's correction (Phys. Rev. B 89, 195205), and count from that method's own band edges. The ions beyond the cell are added, as a second vibration that a point charge displaces, to the relaxation energies, Huang–Rhys factors, light, barriers and cross-sections. Cross-sections follow Alkauskas, Yan and Van de Walle (Phys. Rev. B 90, 075202), on each method's anharmonic curves. All take HSE06's electron–phonon coupling with the bands within 26 meV of the edge, uncorrected for the cell's charge, and a point charge's Sommerfeld factor at HSE06's harmonic mean mass. That analysis is by our own code. There is no spin–orbit coupling, dispersion term, vibrational entropy or narrowing of the gap by vibrations.", "lab_check": {"result": "This kind missed most of the marks that were set before it was compared with measurements. Only its levels passed. The figures are HSE06's, mostly for Si, Ge and GaN, and no gate oxide or silicon nitride was checked.", "levels": "Passed in HSE06 and DD-r²SCAN, and missed in the other two. 55 of 57 were found, and missed by 0.13 eV on average (10% of the gap), and by up to 0.67. DD-r²SCAN's missed by 0.13, HISS's by 0.18 and r²SCAN's by 0.28. Differences within a host missed by 0.14 eV, which is 90% of their mean size, though those over 0.2 eV had the right sign in 93% of pairs. The only three in oxides (Ga₂O₃ and ZnO) were all about 0.4 eV too shallow (34 to 71% of their depth). HSE06's gaps of GaN and AlN are 8% too narrow, and the other hybrids' 5 to 16% too wide. Oxides' gaps may be further off.", "relaxation_energies": "Missed. 20 were too large by 0.17 eV on average (53% of the measured mean), as an offset and not a factor, and the other hybrids' were larger still. In GaN about 0.07 eV of that comes from how the measured ones are defined. Changes within a host were good to 28%, and those over 0.1 eV had the right sign in 96% of pairs. Ten phonon energies were 37% too low, largely as they leave out the ions beyond the cell.", "light": "Missed. All 16 energies were too low, by 0.45 eV on average (17%; DD-r²SCAN's missed by 12% and HISS's by 11%) and by up to 1.3 in ZnO, though changes over 0.2 eV within a host all had the right sign. Ten widths in GaN were within 11% on average, but their order was unreliable.", "cross_sections": "Missed badly. 30 of 44 got a value. The 16 that release under three times their relaxation energy were off by a median factor of 10, and by up to 10⁵. The other 14 were off by a median factor of about 6,000, and by up to 10¹⁰ or more, nearly all too low, as were all 7 at attractive centres.", "barriers": "Missed. The cross-sections' own had a value for only 11, which missed by 0.02 eV on average, or as much as their size. Of the 16 classical barriers on the curves, 8 were under 0.1 eV, and the rest were 0.12 to 2.3 eV. So a high barrier or a small cross-section here doesn't show that the real capture is slow."}, "known_error": "A random sample, of 69 levels of 25 defects, was repeated in HSE06 in a cell about twice as large, at one k-point. In gaps over 2 eV the levels moved by 0.3% of the gap on average, the relaxation energies by 1.5% of their mean and the barriers by 5% of theirs. In narrower gaps those were 1.3%, 7% and 27%, the last mostly in a few cases. Cross-sections typically moved under twofold, but at worst by over 10⁵ (in Ge). By the later, fuller set of those repeats, about one in nine distances between the minima, and one in seven Huang–Rhys factors, moved by 10% or more. Searching 26 crossings in all coordinates changed their barriers by about 20% of their mean, and lowered 5 by over 0.1 eV. In a small cell, VASP's HSE06 repeated 172 sums of the two relaxation energies to 0.3% of their mean in the wider gaps, and to 0.5% in the narrower. In one more it ended in another electronic state, and was 55% higher. A barrier that rests on an extended curve is rough. Searching 61 defects again, with three times the random moves, found a lower state at 7 of their 183 stable charges (4%).", "definitions": "Q is the mass-weighted distance along the straight line from the higher charge's minimum (x = 0) to the lower's (x = 1). A charge's relaxation energy is its energy at the other's structure above its own minimum. Its phonon energy is from the cell's curvature along Q about that minimum, and its Huang–Rhys factor counts the phonons in its relaxation. A barrier on the curves is the least classical energy at which the two states meet, with the carrier at its band's edge. Tunnelling or a crossing off the line can make a real activation energy far lower, and a repulsive centre's field adds to it. Marcus's is (released − λ)²/4λ, for the mean relaxation energy λ, where the two are within twofold. A capture is inverted if it releases more than the final charge's relaxation energy. Light's energies are vertical ones, between the level and that band's edge. They're given where they lie in the gap and both charges keep the carrier on the defect, and don't show that it glows. A width is at half height, for a Gaussian. It takes one vibration along the line for all those in the cell, and so is narrower than they would give wherever soft and stiff ones both take part. A cross-section is for direct capture by many phonons alone, into one final structure, and is the coefficient over √(3kT/m), with the density-of-states mass. It leaves out capture through excited or hydrogen-like states, other vibrations, Auger capture and light, so a real one can be far larger. The carrier is taken to be in its band, though many oxides trap holes by themselves. A host's atom between the sites, with an empty site beside it, has sometimes just swung aside by about 1 Å, with its bonds whole. A small v is a vacancy.", "notes_with_values_in_HSE06_unless_they_name_another_method": ["In this host HSE06 traps a hole with no defect, about 0.11 eV from its band's edge. So a defect binds one only by as much as its level is deeper than that.", "Some of these results are doubtful; see the notes after them."], "band_gap_eV": {"HSE06": 5.72, "DD-r²SCAN": 6.58, "HISS": 6.58, "r²SCAN": 4.59}, "level_above_valence_band_eV": {"HSE06": 0.85, "DD-r²SCAN": 1.32, "HISS": 1.33, "r²SCAN": 0.26}, "distance_between_the_minima_u½Å": {"HSE06": 3.02, "DD-r²SCAN": 3.01, "HISS": 3.01, "r²SCAN": 2.73}, "longest_move_of_an_atom_Å": {"HSE06": 0.3, "DD-r²SCAN": 0.29, "HISS": 0.29, "r²SCAN": 0.25}, "part_of_each_relaxation_energy_from_ions_beyond_the_cell_eV": 0.28, "states": [{"charge": 0, "net_spin_μB": 1, "structure_in_HSE06": "One O lies between the sites, with 1 O at 1.45 Å, 1 Sc at 2.07 Å, 2 Hf at 2.12 to 2.79 Å and 1 Ba at 2.68 Å. One Sc lies 0.42 Å from a 7-fold site of Hf, with 7 O at 1.98 to 2.77 Å. A 3-fold site of O is empty, 1.17 Å from the O, 2.40 Å from the Sc and 1.54 Å from the Ba.", "relaxation_is_a_rough_one_from_an_extended_curve_in": "HSE06, DD-r²SCAN and r²SCAN", "relaxation_energy_eV": {"HSE06": 1.05, "DD-r²SCAN": 1.22, "HISS": 1.32, "r²SCAN": 0.7}, "phonon_energy_meV": {"HSE06": 29, "DD-r²SCAN": 30, "HISS": 32, "r²SCAN": 24}, "Huang_Rhys_factor": {"HSE06": 30.0, "DD-r²SCAN": 34.0, "HISS": 36.0, "r²SCAN": 21.0}}, {"charge": -1, "net_spin_μB": 0, "structure_in_HSE06": "One O lies between the sites, with 1 O at 1.44 Å, 1 Sc at 2.06 Å, 2 Hf at 2.12 to 2.77 Å and 1 Ba at 2.67 Å. One Sc lies 0.43 Å from a 7-fold site of Hf, with 7 O at 1.98 to 2.79 Å. One Ba lies 0.62 Å from a 7-fold site of Hf, with 9 O at 2.35 to 3.34 Å. A 3-fold site of O is empty, 1.20 Å from the O, 2.41 Å from the Sc and 1.48 Å from the Ba.", "relaxation_energy_eV": {"HSE06": 1.42, "DD-r²SCAN": 1.43, "HISS": 1.48, "r²SCAN": 1.13}, "phonon_energy_meV": {"HSE06": 32, "DD-r²SCAN": 33, "HISS": 34, "r²SCAN": 31}, "Huang_Rhys_factor": {"HSE06": 39.0, "DD-r²SCAN": 38.0, "HISS": 39.0, "r²SCAN": 31.0}}], "electron_capture": {"reaction": "Ba_Hf–Sc_Hf(0) + e⁻ → Ba_Hf–Sc_Hf(-1)", "centre": "neutral", "energy_released_eV": {"HSE06": 4.87, "DD-r²SCAN": 5.26, "HISS": 5.24, "r²SCAN": 4.33}, "Marcus's_barrier_eV": {"HSE06": "over 2.5", "DD-r²SCAN": "over 2.5", "HISS": "over 2.5", "r²SCAN": "over 2.5"}, "emitted_light_eV": {"HSE06": 3.44, "DD-r²SCAN": 3.83, "HISS": 3.77, "r²SCAN": 3.19}, "its_width_at_0_K_eV": {"HSE06": 0.6, "DD-r²SCAN": 0.59, "HISS": 0.59, "r²SCAN": 0.57}, "absorbed_light_that_frees_the_carrier_eV": {"HISS": 6.56}, "doubts_on_the_cross_section": "In HSE06 the capture releases over three times its relaxation energy, where one vibration gives far too little, and other routes usually take over.", "direct_multiphonon_cross_section_at_300_K_cm²": {"HSE06": "under 1e-24", "DD-r²SCAN": "under 1e-24", "HISS": "under 1e-24", "r²SCAN": "under 1e-24"}, "in_HSE06": {"coupling_eV_per_u½Å": 0.0064, "coupling_taken_at": "Ba_Hf–Sc_Hf(0)", "Sommerfeld_factor_at_300_K": 1.0}}, "hole_capture": {"reaction": "Ba_Hf–Sc_Hf(-1) + h⁺ → Ba_Hf–Sc_Hf(0)", "centre": "attractive", "energy_released_eV": {"HSE06": 0.85, "DD-r²SCAN": 1.32, "HISS": 1.33, "r²SCAN": 0.26}, "barrier_rests_on_an_extended_curve_in": "HSE06, DD-r²SCAN and r²SCAN", "barrier_on_the_curves_eV": {"HSE06": 0.01, "DD-r²SCAN": 0.0, "HISS": 0.0, "r²SCAN": 0.08}, "Marcus's_barrier_eV": {"HSE06": 0.03, "DD-r²SCAN": 0.0, "HISS": 0.0, "r²SCAN": 0.12}, "absorbed_light_that_frees_the_carrier_eV": {"HSE06": 2.28, "DD-r²SCAN": 2.75, "HISS": 2.81, "r²SCAN": 1.39}, "doubts_on_the_cross_section": "A value over 1.4e-14 cm² passes what s-wave scattering allows at 300 K, so it only shows that the capture is very fast.", "direct_multiphonon_cross_section_at_300_K_cm²": {"HSE06": 8e-13, "DD-r²SCAN": 1.1e-12, "HISS": 1.2e-12, "r²SCAN": 7e-14}, "its_range_among_the_hybrids_in_decades": 0.2, "in_HSE06": {"coupling_eV_per_u½Å": 0.047, "coupling_taken_at": "Ba_Hf–Sc_Hf(0)", "Sommerfeld_factor_at_300_K": 15.0, "coefficient_at_300_K_cm³_per_s": 5.3e-06, "cross_section_cm²": {"150 K": 1.7e-12, "450 K": 4.9e-13}, "its_activation_energy_near_300_K_eV": -0.03}}, "agreement_between_methods": {"the_level_lies": {"in the gap's lower half": "HSE06, DD-r²SCAN, HISS and r²SCAN"}, "the_lower_barrier_on_the_curves_is": {"the hole's": "HSE06, DD-r²SCAN, HISS and r²SCAN"}, "the_electron's_capture_is": {"inverted": "HSE06, DD-r²SCAN, HISS and r²SCAN"}, "the_hole's_capture_is": {"not inverted": "HSE06 and r²SCAN", "inverted": "DD-r²SCAN and HISS"}, "range_of_λ_among_the_hybrids_as_percent_of_its_mean": 12}, "atoms_in_HSE06": {"orbital_that_takes_the_carrier": "By Löwdin's projections at x = 0.5 and one k-point, which can make like atoms differ, it has 55% on O9 (mostly p) and 16% on O15 (mostly p), and 6% on the half of the atoms that is furthest from the defect.", "bonds_and_near_distances_that_change_most_Å_from_0_to_-1": ["O9–O15 2.31 → 2.65", "Hf2–O9 2.258 → 2.050", "O9–Hf3 2.076 → 1.946", "O13–Ba1 3.371 → 3.494", "O16–Hf3 2.159 → 2.260", "O15–Hf4 2.180 → 2.101", "O12–Ba1 2.653 → 2.731"], "columns": "atom | place at x = 0, in Å from the defect's middle | move to x = 1, in Å | moments at x = 0 and 1, in μB | Bader charges likewise", "nearest_atoms": ["Sc1 | -0.94 -1.51 0.71 | -0.01 0.00 0.00 | 0.00 0.00 | 2.14 2.14", "Ba1 | 1.50 1.12 0.18 | -0.01 -0.07 -0.03 | 0.05 0.00 | 1.60 1.58", "O1 | -0.82 0.05 -0.63 | -0.03 -0.01 -0.01 | 0.00 0.00 | -0.76 -0.76", "O2 | -2.10 0.01 -1.29 | -0.03 0.00 0.00 | 0.00 0.00 | -0.75 -0.75", "O3 | 0.92 -2.19 0.71 | 0.00 0.01 -0.01 | 0.00 0.00 | -1.37 -1.37", "O4 | -2.08 -2.82 1.71 | 0.00 -0.01 0.00 | 0.00 0.00 | -1.40 -1.40", "O5 | -0.05 -0.42 2.24 | -0.01 0.00 0.01 | 0.00 0.00 | -1.38 -1.39", "Hf1 | -0.48 1.07 -2.46 | -0.01 0.02 0.01 | 0.00 0.00 | 2.71 2.71", "O6 | -1.63 -2.63 -0.97 | 0.00 0.00 0.00 | 0.00 0.00 | -1.41 -1.42", "O7 | -2.52 -0.08 1.47 | 0.00 -0.01 0.00 | 0.00 0.00 | -1.42 -1.42", "O8 | 2.82 -0.24 1.61 | 0.01 -0.01 0.01 | 0.01 0.00 | -1.38 -1.39", "O9 | 0.91 3.42 0.52 | -0.10 -0.19 0.21 | 0.65 0.00 | -0.93 -1.34", "O10 | 1.18 2.04 -2.16 | 0.00 0.01 -0.02 | 0.00 0.00 | -1.34 -1.34", "O11 | 3.15 -0.27 -1.21 | 0.04 -0.02 -0.02 | 0.01 0.00 | -1.39 -1.39", "O12 | 3.10 2.52 1.76 | 0.04 -0.02 0.00 | 0.00 0.00 | -1.39 -1.39", "O13 | 0.40 2.07 3.22 | -0.02 -0.01 0.08 | 0.01 0.00 | -1.38 -1.37", "Hf2 | 1.56 3.66 2.67 | -0.04 -0.05 -0.05 | 0.00 0.00 | 2.76 2.76", "Hf3 | -1.06 4.07 0.43 | 0.14 -0.01 0.02 | -0.01 0.00 | 2.74 2.73", "O14 | 5.08 -0.47 2.32 | 0.01 0.01 0.00 | 0.00 0.00 | -1.35 -1.35", "O15 | 0.25 5.50 -0.22 | -0.05 0.11 -0.03 | 0.21 0.00 | -1.24 -1.36", "O16 | -2.07 5.08 -1.18 | 0.00 0.00 -0.02 | 0.00 0.00 | -1.41 -1.42", "Hf4 | -0.46 6.15 -2.18 | 0.00 0.01 0.01 | 0.01 0.00 | 2.76 2.75"]}, "curves_in_HSE06": {"columns": "x | Q in u½Å | the cell's energy in eV above its own minimum, of Ba_Hf–Sc_Hf(0) | of Ba_Hf–Sc_Hf(-1). Brackets mark a point that the curve leaves out, as one charge's electrons are changing their state there or before it, and a dash one that wasn't obtained.", "points": ["-1.60 | -4.83 | 2.610 | (7.548)", "-1.19 | -3.59 | 1.408 | 5.437", "-0.40 | -1.20 | 0.151 | 2.223", "0.00 | 0.00 | 0.000 | 1.138", "0.25 | 0.76 | 0.057 | 0.639", "0.50 | 1.51 | 0.217 | 0.283", "0.75 | 2.27 | 0.450 | 0.071", "1.00 | 3.02 | (0.663) | 0.000", "1.35 | 4.09 | (0.852) | 0.138", "1.73 | 5.24 | – | 0.596", "2.13 | 6.43 | – | 1.396", "2.55 | 7.70 | – | 2.595"]}, "host_crystal": {"primitive_cell_Å": ["5.1136 0.0000 -0.0068", "0.0000 5.1816 0.0000", "-0.8647 0.0000 5.2237"], "supercell_matrix": [[-1, 2, -1], [1, 2, 1], [2, -1, -1]], "nearest_image_Å": 12.4, "means_over_directions_in_r²SCAN": {"optical_permittivity": 4.55, "static_permittivity": 17.6, "mean_longitudinal_optical_phonon_meV": 83}, "masses_of_one_band_and_valley_in_HSE06": {"electron": {"density_of_states": 1.6, "harmonic_mean": 1.3}, "hole": {"density_of_states": 3.1, "harmonic_mean": 2.7}}}, "notes_on_the_results": {"notes_with_values_in_HSE06_unless_they_name_another_method": ["The search for starts, in HSE06 or r²SCAN, met a state well under its own lowest Ba_Hf–Sc_Hf(0), at this charge or another, in which the host had rearranged further or another defect had formed. That state wasn't taken as a start."]}, "run_times": ["HSE06 relaxation and search for lower electronic states in our DFT code, 3 runs (144 atoms): 32 to 40 s each on one H100.", "HSE06 in our DFT code: both charges' relaxations, the points of both curves, and the searches for lower electronic states (144 atoms): 235 s on one H100.", "HSE06 relaxation of the perfect supercell, and band edges in the primitive cell, in our DFT code (144 atoms): 19 s on one H200.", "HSE06 electron–phonon couplings with the band edges in our DFT code (144 atoms): 183 s on one H100.", "DD-r²SCAN in our DFT code: both charges' relaxations, the points of both curves, and the searches for lower electronic states (144 atoms): 306 s on one H100.", "DD-r²SCAN relaxation of the perfect supercell, and band edges in the primitive cell, in our DFT code (144 atoms): 17 s on one H200.", "HISS in our DFT code: both charges' relaxations, the points of both curves, and the searches for lower electronic states (144 atoms): 369 s on one H100.", "HISS relaxation of the perfect supercell, and band edges in the primitive cell, in our DFT code (144 atoms): 49 s on one H200.", "r²SCAN in our DFT code: both charges' relaxations, the points of both curves, and the searches for lower electronic states (144 atoms): 1,417 s on 32 vCPUs (AMD EPYC 9755).", "r²SCAN relaxation of the perfect supercell, and band edges in the primitive cell, in our DFT code (144 atoms): 20 s on 32 vCPUs (AMD EPYC)."]}